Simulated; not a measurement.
{"formula": "Mg6Pt2Au", "space_group": "Immm", "property": "optical response and colour of a metal", "method": {"name": "r²SCAN", "program": "dft", "known_error": "In our tests on 21 metals, its reflectance near 633 nm missed the measured one by 4 percentage points in the median, but by 19 to 28 in copper, TiN and AuAl₂, and in an earlier test by 38 in VN."}, "notes": ["The spectrum is that of independent particles, without local fields or spin–orbit coupling. The free electrons' damping isn't calculated, but taken as 0.1 eV. The transitions between bands are smeared by 0.1 eV, and their lifetimes, which would smooth peaks and dips, are left out.", "A reflectance is a flat surface's at normal incidence, and the colour is that of its mirror reflection in daylight. They and ε are means over polarisations. The film is free-standing and has that mean ε, and the sunlight is AM1.5G. The sphere is far smaller than the wavelength, and a value for a range is a mean over photon energy.", "The lowest plasmon is taken as the first energy at which ε₁ rises through zero with an ε₂ under 2, or under 5 if that zero is sharp. The strongest peak of energy loss can lie far higher."], "values": {"unscreened_plasma_energy_of_free_electrons_eV": 6.24, "least_unscreened_plasma_energy_over_polarisations_eV": 6.19, "polarisation_of_plasmon_and_onset": "none, as they are those of the mean ε", "lowest_plasmon_eV": 7.55, "interband_onset_eV": null, "reflectance_percent": {"450 nm": 76, "550 nm": 72, "633 nm": 74, "650 nm": 74}, "permittivity_at_633_nm": {"ε1": -18, "ε2": 18}, "interband_ε2": {"0.5 eV": 18, "0.75 eV": 16, "1 eV": 17, "1.25 eV": 45, "1.5 eV": 30, "2 eV": 16, "3 eV": 4.3, "5 eV": 2.6}, "plasmonic_quality_−ε1/ε2_at_633_nm": 1.0, "colour_CIELAB": {"L*": 89, "a*": 1, "b*": -1, "C*": 2}, "sunlight_absorbed_by_an_opaque_piece_percent": 27, "daylight_through_a_10_nm_film_percent": 26, "width_of_hyperbolic_range_eV": 0.0, "absorption_of_a_small_sphere_in_water_um2_per_um3": {"400 to 700 nm": 18, "700 to 1350 nm": 3.9}, "mean_interband_ε2_from_800_to_2500_nm": 26}, "structure": {"cell": {"a": 4.444, "b": 6.292, "c": 13.328}, "sites": [["Mg", "4g", 0, 0.2401, 0], ["Mg", "8l", 0, 0.2553, 0.3294], ["Pt", "4i", 0, 0, 0.1667], ["Au", "2c", 0.5, 0.5, 0]], "relaxed_in": "r²SCAN", "starting_structure": "a calculated one from the Alexandria database"}, "ground_state": {"method": "r²SCAN", "program": "dft", "energy_above_hull_meV_per_atom": 75, "magnetic_order": "none"}, "notes_on_the_results": {"notes": ["The free electrons' plasma energy is 6.24 eV (6.3 along a, 6.2 along b and 6.2 along c). The mean ε₁ first rises through zero at 1.10 eV, but with an ε₂ of 28 that is too damped to count as a plasmon. The lowest zero that is sharp, or has little loss, is the plasmon at 7.55 eV. By axis, the lowest plasmons are: 7.56 eV (a zero at 1.11 eV is too damped) along a, 7.57 eV (a zero at 1.10 eV is too damped) along b and 7.53 eV (a zero at 1.10 eV is too damped) along c.", "Up to 8 eV, the mean ε₂ of the transitions between bands has a local peak of 47 at 1.3 eV. It is already over 1 at 0.3 eV, the lowest energy that is looked at, so no onset is given. A clear window, in which it stays under 1 just above the plasmon, is looked for only where the plasmon lies under 5 eV.", "Between 0.5 and 5 eV, a small sphere of it in water absorbs with its most prominent peak at 4.91 eV, where its cross-section for each volume is 167 μm² per μm³ and ε is −2.5 + 2.7i. The sphere's plasmon needs ε₁ near −3.5 and a small ε₂."]}, "run_times": {"this_property": ["r²SCAN single point with independent-particle optics (9 atoms, 320 k-points, 160-point k-mesh for the optics, 123 bands, k·p interpolation between the k-points): 2.0 min on 4 vCPUs (Intel Xeon)."]}}